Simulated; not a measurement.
{"formula": "TeF4", "space_group": "C2/c", "property": "orbital make-up of the electronic states", "method": {"name": "r²SCAN+rVV10, with Löwdin's projections of the states", "program": "our DFT code", "known_error": "In our tests on 61 crystals, our DFT code and VASP agreed within 0.05 eV on a centre and 1 point on a share nine times in ten, but another choice of orbitals often changes a share by 10 to 60% of itself, and typically moves a centre by 0.1 eV, or by 0.3 for an early metal's d and 0.7 for a metal's p."}, "notes": ["Our DFT code projects the states on free atoms' orbitals, made orthogonal by Löwdin's method, and our own script averages over energy, so counts and shares are approximate.", "A shell's centre is the mean energy of the middle 80% of its filled states, over all its element's atoms, and its marks are the means around their 10% and 90% points. Its count includes its share of the bonds, so a formally empty shell has one too.", "What a shell has below the lowest energy that is counted, as in the 2s bands of N, O and F, is left out, so its count can be short.", "Energies are from the valence-band top, and states are counted down to −12 eV, or −17 for Te 5s. A shell may have gaps between its marks, so its centre is a mean and needn't be a level. Weight in a distant band can pull a mark far out, and the centre too.", "The shares of the highest filled and the lowest empty state are means over any states that are degenerate with them. Those within 0.3 eV can differ, since a flatter band nearby can outweigh that state.", "The rest of the states lies in shells that aren't named, such as most elements' outer s, or in no orbital, as between the atoms.", "These states are calculated without spin–orbit coupling, which would split Te 5p.", "The remaining notes are on the crystal's structure and ground state.", "In a crystal of molecules, the gap in r²SCAN+rVV10 was typically 35 to 45% narrower than by G₀W₀ in our tests."], "structure": {"cell": {"a": 8.907, "b": 4.73, "c": 7.606, "beta": 100.12}, "sites": [["Te", "4e", 0, 0.0659, 0.25], ["F", "8f", 0.1136, 0.1542, 0.49], ["F", "8f", 0.1345, 0.3374, 0.1897]], "relaxed_in": "r²SCAN+rVV10", "starting_structure": "a calculated one from the Open Quantum Materials Database"}, "values": {"filled_shells": {"Te 5s": {"electrons_per_atom": 1.6, "centre_eV": -7.39, "lower_mark_eV": -10.1, "upper_mark_eV": -0.4}, "Te 5p": {"electrons_per_atom": 1.5, "centre_eV": -4.3, "lower_mark_eV": -5.4, "upper_mark_eV": -0.7}, "F 2p": {"electrons_per_atom": 5.6, "centre_eV": -2.85, "lower_mark_eV": -5.3, "upper_mark_eV": -1.2}}, "shares_within_0.3_eV_of_the_valence_band_top_percent": {"F 2p": 65, "Te 5s": 21, "Te 5p": 13, "the rest": 2}, "shares_within_0.3_eV_of_the_conduction_band_bottom_percent": {"Te 5p": 73, "F 2p": 16, "the rest": 11}, "shares_of_the_highest_filled_state_percent": {"F 2p": 64, "Te 5s": 20, "Te 5p": 14, "the rest": 2}, "shares_of_the_lowest_empty_state_percent": {"Te 5p": 73, "F 2p": 16, "the rest": 11}}, "ground_state": {"method": "r²SCAN+rVV10", "program": "our DFT code", "energy_above_hull_meV_per_atom": 53, "magnetic_order": "none"}, "notes_on_the_results": {"notes": ["The remaining notes are on the crystal's structure and ground state.", "The crystal lies 53 meV per atom above another structure of this formula, a measured one (COD 1533107) in space group P2_12_12_1, whose strongest bonds, judged by their lengths, form chains."]}, "run_times": {"this_property": ["Our DFT code, r²SCAN+rVV10 single point with density of states (10 atoms, 144 k-points, 1,352-point k-mesh for the density of states): 21 s on 16 vCPUs (Intel Xeon)."]}}